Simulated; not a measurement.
{"property": "core-level binding energies and their shifts (XPS)", "surface": "β-Si₃N₄(0001) with 6.0 NH₂ and 6.0 NH per nm²", "species": "What this step leaves on the surface.", "step": "Co-reactant's ligand exchange, on β-Si₃N₄(0001) with 6.0 NH₂ and 6.0 NH per nm²: first HfCp(NMe₂)₃ binds at N–H and loses NMe₂ as HNMe₂; and in this step N₂H₄ replaces the grafted group's NMe₂ with NHNH₂, releasing HNMe₂", "equation": "N–Hf(C₅H₅)(NMe₂)₂* + N₂H₄ → N–Hf(C₅H₅)(NMe₂)(NHNH₂)* + HNMe₂", "notation": "A star marks what is bound to the surface. The atoms before a grafted atom count the surface's hydrogens that its ligands have taken, and it may be bonded to more. Cp is cyclopentadienyl and NMe₂ is dimethylamido.", "molecules": ["HfCp(NMe₂)₃, (cyclopentadienyl)tris(dimethylamido)hafnium", "N₂H₄, hydrazine", "HNMe₂, dimethylamine"], "structure_from": "r²SCAN+rVV10 in our DFT code relaxed it, after a search with a learned potential. Nothing here shows that the step occurs, and the product may have lower forms.", "series": ["Core levels after a step on several surfaces: first HfCp(NMe₂)₃ binds at X–H and loses NMe₂ as HNMe₂; and in this step N₂H₄ replaces the grafted group's NMe₂ with NHNH₂, releasing HNMe₂, changing the surface", "Core levels after a step on β-Si₃N₄(0001) with 6.0 NH₂ and 6.0 NH per nm²: first M(C₅H₅)(NMe₂)₃ binds at N–H and loses NMe₂ as HNMe₂; and in this step N₂H₄ replaces the grafted group's NMe₂ with NHNH₂, releasing HNMe₂, changing the central atom M", "Core levels after a step on β-Si₃N₄(0001) with 6.0 NH₂ and 6.0 NH per nm²: first a precursor of Hf binds at N–H and loses NMe₂ as HNMe₂; and in this step N₂H₄ replaces the grafted group's NMe₂ with NHNH₂, releasing HNMe₂, changing the rest of the precursor", "Core levels after a step on β-Si₃N₄(0001) with 6.0 NH₂ and 6.0 NH per nm²: first HfCp(NMe₂)₃ binds at N–H and loses NMe₂ as HNMe₂; and in this step HY replaces the grafted group's NMe₂ with Y, releasing HNMe₂, changing the molecule HY"], "slab": "The slab was cut from the bulk crystal, with five atomic planes. Its lowest layers are held at the bulk's places, and their cut bonds are capped with H. Its top was annealed with the learned potential PET-MAD-S 1.6, and r²SCAN+rVV10 then chose among several forms. Here its cell has 45 Si, 72 N, 58 H, Hf and 7 C in all, on 1.50 nm², which makes 0.67 of the added species per nm². The crystal's own narrow channels run straight through the slab, to its held back.", "definition": "A binding energy is the energy that takes one electron out of that atom's core shell, with the other electrons relaxed and the nuclei held, as in the main line of an X-ray photoelectron spectrum (XPS). It counts from the clean face's vacuum level, with the substrate's own lines held where they are on the clean face, as spectra are aligned in practice. A measured spectrum counts from the sample's Fermi level, and so lies several eV lower, so it's the distances between the lines here, the substrate's included, that compare with one. A shift is this line less the other, so that a positive one is a higher binding energy. Its initial-state part is the change in the depth of the shell's Kohn–Sham level without a hole, and its final-state part is the rest, which is negative where the hole is better screened. Satellites, multiplets and vibrations are left out.", "method": "Plane-wave PAW DFT in VASP 6.6.1, in r²SCAN, HSE06 and PBEsol, all on that one structure, with a cutoff of 450 eV, real-space projectors, Gaussian smearing of 0.05 eV, the Γ point, and the Coulomb kernel cut off across the vacuum. The PAW files are Si_GW, N_GW, H, Hf_sv_GW and C. Each energy is the difference of two self-consistent total energies, with and without the hole (ΔSCF). The hole is spherical and has no spin, and the rest of the core is frozen. The runs have no spin. The electron leaves the slab. Our own classical correction turns the thin slab, with a hole in every cell, into a thick solid with one hole. It treats the hole as a charge in a layered dielectric (after Komsa and Pasquarello, Phys. Rev. Lett. 110, 095505, 2013), whose permittivity is the slab's own answer to a field in r²SCAN. With a hole the bands' fillings are held, with few or no empty bands, so VASP's warnings of too few bands and of their order are expected. The energy is minimised until a step gains under 3 meV, or for at most 16 steps (twice, if those still gain over 30), in PBEsol from the ground state's orbitals, and then in each other functional from the last one's. That aims at the state which grows out of the ground state, though where the hole pulls an empty level down, electrons can drift into it. Charges are Bader's, from critic2, and count the hole's own. They're only a rough guide to a shift, since a hole makes its atom's basin swell, and the border between two atoms of one element moves easily. So a species' gain of Bader electrons overstates what the hole draws from the slab, most of all where its atom is bonded to the surface. A bond here is a distance within about 0.4 Å of the sum of two covalent radii.", "scale": "The calculation gives only differences, so each functional is made to match one measured line of each element, which no shift depends on: Hf 4f7/2 at 14.2 eV from the Fermi level in hafnium (as given by the X-Ray Data Booklet), with HSE06 made to match r²SCAN on HfCl4 gas instead; N 1s at 405.52 eV in NH3 gas (as given by Jana and Herbert, 2023); C 1s at 290.84 eV in CH4 gas (as given by Wang and Chong, 2025); Si 2p3/2 at 107.1 eV in SiH4 gas (our estimate from the 107.3 eV that Ozaki et al., 2016 give for Si 2p, which we take for the doublet's centre). ", "known_errors": "Our lab check was on OH, water and small molecules on oxides, half of them on TiO₂. r²SCAN missed 14 measured shifts between two lines of one element in one sample by 0.30 eV on average, or 11% of their mean size (HSE06 by 0.31 eV and PBEsol by 0.29 eV), and by 1.1 at most, and had the right sign in 14 of the 14 of 0.2 eV or more. It missed 4 distances between lines of unlike elements by 0.34 eV on average, or 0.16% (HSE06 by 0.26 eV and PBEsol by 0.53 eV), and by 0.5 at most. That met our own marks. It had no case like this one, with such a species on this sort of substrate, so these values' errors may be larger. A transition metal's own line in a compound is less sure: r²SCAN missed 6 measured shifts of Ti, Cr, Fe and Co between gases by 0.45 eV on average, or 18% (HSE06 by 0.30 eV). The scale of Hf is set in a metallic crystal, and carries over to other materials less well. On such scales r²SCAN's binding energies of gases were off from measurements by -0.1 to +0.1 eV for Sn, -1.2 to -0.3 eV for Ti, -1.1 to -0.3 eV for Cr, +0.3 to +0.4 eV for Fe and +0.2 to +0.9 eV for Co (at most 0.3%), and no other element was tested. A distance between such a line and another element's has that error too, and shifts between like compounds should be surer. On the molecules by which we chose the PAW files, r²SCAN's shifts differed on average from those of all-electron PySCF, whose whole core relaxes, by 0.04 eV for Hf (2%; 3 molecules; 0.25 eV in the final-state part alone), 0.04 eV for N (1%; 8 molecules; 0.02 eV in the final-state part alone), 0.05 eV for C (1%; 10 molecules; 0.03 eV in the final-state part alone) and 0.18 eV for Si (7%; 6 molecules; 0.11 eV in the final-state part alone). In tests on a few insulators and semiconductors, a line moved by 0.03 eV on average and 0.16 at most with the holes twice as far apart, at the same coverage (21 holes, in PBEsol); by 0.03 eV on average and 0.10 at most with a thicker slab (9 holes, in PBEsol); by 0.01 eV on average and 0.08 at most with a finer k-mesh (15 holes, in PBEsol); by 0.03 eV on average and 0.13 at most with a cutoff of 600 eV and exact projectors (9 holes, in r²SCAN). Between our thin slabs of one compound, the distance of the substrate's own lines from each other varies by up to about 0.4 eV (0.7 in SrTiO₃). No shift of a surface species from a free molecule was checked against measurements, and such a one also has the error of the face's vacuum level. The lines are for this coverage, and include the field of the species in the other cells. In three PBEsol tests outside metals, a quarter of the coverage moved a line by 0.14 to 0.37 eV, or 14 to 27% of the species' change to the vacuum level. A line also depends on its structure: bonds 0.02 Å shorter moved one molecule's Hf 4f by 0.22 eV.", "substrate": {"about": "Its own lines are of a hole on one atom near the clean slab's middle, which is only 4 Å under its outermost atoms, moved by their initial-state shifts to the mean of that element's atoms there.", "binding_energy_eV": {"Si 2p3/2": {"r²SCAN": 104.67, "HSE06": 104.68, "PBEsol": 104.55}, "N 1s": {"r²SCAN": 400.42, "HSE06": 400.44, "PBEsol": 400.55}}, "standard_deviation_of_those_atoms'_levels_in_r²SCAN_eV": {"Si": 0.05, "N": 0.1}, "electronic_permittivity_in_the_slab's_middle_in_r²SCAN": 4.1, "change_of_the_vacuum_level_from_the_clean_face's_in_r²SCAN_eV": 0.04}, "lines": [{"line": "Hf 4f7/2", "atom": "Hf1", "which_is": "Hf in C7H14HfN3, bonded to 3 N and 5 C, and to N of the surface", "atoms_like_it_with_itself": 1, "bond_lengths_ang": {"N": [2.07, 2.08, 2.27], "C": [2.49, 2.52, 2.52, 2.57, 2.57], "surface N": [2.08]}, "height_over_the_clean_face's_outermost_heavy_atom_ang": 2.1, "binding_energy_eV": {"r²SCAN": 19.68, "HSE06": 19.61, "PBEsol": 19.36}, "shifts": [{"from": "free HfCp(NMe2)3's Hf bonded to 3 N and 5 C", "eV": {"r²SCAN": -0.77, "HSE06": -0.78, "PBEsol": -0.81}, "initial-state_part_in_r²SCAN_eV": -0.04, "final-state_part_in_r²SCAN_eV": -0.73}], "in_r²SCAN": {"bader_charge_without_and_with_the_hole_e": [2.33, 2.31], "species'_gain_of_bader_electrons_with_the_hole": 0.29, "correction_for_the_hole's_images_already_included_eV": 2.44}}, {"line": "N 1s", "atom": "N2", "which_is": "N in C7H14HfN3, bonded to 2 H, N and Hf", "atoms_like_it_with_itself": 1, "bond_lengths_ang": {"H": [1.02, 1.02], "N": [1.43], "Hf": [2.27]}, "hydrogen_bonds": ["donated to N, 2.19 Å from the H"], "height_over_the_clean_face's_outermost_heavy_atom_ang": 1.9, "binding_energy_eV": {"r²SCAN": 404.65, "HSE06": 404.69, "PBEsol": 404.65}, "shifts": [{"from": "the substrate's own line", "eV": {"r²SCAN": 4.23, "HSE06": 4.25, "PBEsol": 4.1}, "initial-state_part_in_r²SCAN_eV": 3.34, "final-state_part_in_r²SCAN_eV": 0.89}, {"from": "free N2H4's N bonded to 2 H and N", "eV": {"r²SCAN": -1.31, "HSE06": -1.31, "PBEsol": -1.35}, "initial-state_part_in_r²SCAN_eV": 0.83, "final-state_part_in_r²SCAN_eV": -2.14}], "in_r²SCAN": {"bader_charge_without_and_with_the_hole_e": [-0.9, -1.0], "species'_gain_of_bader_electrons_with_the_hole": 0.15, "correction_for_the_hole's_images_already_included_eV": 2.4}}, {"line": "C 1s", "atom": "C3", "which_is": "C in C7H14HfN3, bonded to H, 2 C and Hf", "atoms_like_it_with_itself": 5, "bond_lengths_ang": {"H": [1.08], "C": [1.42, 1.42], "Hf": [2.49]}, "height_over_the_clean_face's_outermost_heavy_atom_ang": 4.0, "binding_energy_eV": {"r²SCAN": 289.03, "HSE06": 289.13, "PBEsol": 289.07}, "shifts": [{"from": "free HfCp(NMe2)3's C bonded to H, 2 C and Hf", "eV": {"r²SCAN": -0.9, "HSE06": -0.9, "PBEsol": -0.92}, "initial-state_part_in_r²SCAN_eV": -0.17, "final-state_part_in_r²SCAN_eV": -0.73}], "in_r²SCAN": {"bader_charge_without_and_with_the_hole_e": [-0.15, -1.26], "species'_gain_of_bader_electrons_with_the_hole": 0.14, "range_of_the_like_atoms'_initial-state_shifts_from_this_one_eV": [-0.12, 0.01], "correction_for_the_hole's_images_already_included_eV": 2.56}}, {"line": "N 1s", "atom": "N4", "which_is": "N in C7H14HfN3, bonded to 2 C and Hf", "atoms_like_it_with_itself": 1, "bond_lengths_ang": {"C": [1.45, 1.45], "Hf": [2.08]}, "hydrogen_bonds": ["accepted from N, 2.25 Å from the H"], "height_over_the_clean_face's_outermost_heavy_atom_ang": 2.6, "binding_energy_eV": {"r²SCAN": 401.65, "HSE06": 401.66, "PBEsol": 401.83}, "shifts": [{"from": "the substrate's own line", "eV": {"r²SCAN": 1.23, "HSE06": 1.22, "PBEsol": 1.28}, "initial-state_part_in_r²SCAN_eV": 0.91, "final-state_part_in_r²SCAN_eV": 0.32}, {"from": "free HfCp(NMe2)3's N bonded to 2 C and Hf (the mean of 3 such atoms, at 402.88 eV in r²SCAN, which lie from 402.71 to 402.98)", "eV": {"r²SCAN": -1.23, "HSE06": -1.21, "PBEsol": -1.25}, "initial-state_part_in_r²SCAN_eV": -0.43, "final-state_part_in_r²SCAN_eV": -0.8}], "in_r²SCAN": {"bader_charge_without_and_with_the_hole_e": [-1.28, -1.2], "species'_gain_of_bader_electrons_with_the_hole": 0.15, "correction_for_the_hole's_images_already_included_eV": 2.47}}, {"line": "N 1s", "atom": "N5", "which_is": "N in C7H14HfN3, bonded to H, N and Hf", "atoms_like_it_with_itself": 1, "bond_lengths_ang": {"H": [1.01], "N": [1.43], "Hf": [2.07]}, "hydrogen_bonds": ["accepted from N, 2.27 Å from the H"], "height_over_the_clean_face's_outermost_heavy_atom_ang": 2.6, "binding_energy_eV": {"r²SCAN": 402.82, "HSE06": 402.84, "PBEsol": 402.92}, "shifts": [{"from": "the substrate's own line", "eV": {"r²SCAN": 2.4, "HSE06": 2.4, "PBEsol": 2.37}, "initial-state_part_in_r²SCAN_eV": 1.75, "final-state_part_in_r²SCAN_eV": 0.65}, {"from": "free N2H4's N bonded to 2 H and N", "eV": {"r²SCAN": -3.14, "HSE06": -3.15, "PBEsol": -3.09}, "initial-state_part_in_r²SCAN_eV": -0.76, "final-state_part_in_r²SCAN_eV": -2.38}], "in_r²SCAN": {"bader_charge_without_and_with_the_hole_e": [-0.9, -0.88], "species'_gain_of_bader_electrons_with_the_hole": 0.16, "correction_for_the_hole's_images_already_included_eV": 2.45}}, {"line": "C 1s", "atom": "C6", "which_is": "C in C7H14HfN3, bonded to 3 H and N", "atoms_like_it_with_itself": 2, "bond_lengths_ang": {"H": [1.09, 1.1, 1.1], "N": [1.45]}, "height_over_the_clean_face's_outermost_heavy_atom_ang": 3.3, "binding_energy_eV": {"r²SCAN": 289.63, "HSE06": 289.63, "PBEsol": 289.59}, "shifts": [{"from": "free HfCp(NMe2)3's C bonded to 3 H and N", "eV": {"r²SCAN": -1.13, "HSE06": -1.13, "PBEsol": -1.14}, "initial-state_part_in_r²SCAN_eV": -0.43, "final-state_part_in_r²SCAN_eV": -0.7}], "in_r²SCAN": {"bader_charge_without_and_with_the_hole_e": [0.39, -0.76], "species'_gain_of_bader_electrons_with_the_hole": 0.11, "range_of_the_like_atoms'_initial-state_shifts_from_this_one_eV": [0.0, 0.09], "correction_for_the_hole's_images_already_included_eV": 2.55}}, {"line": "N 1s", "atom": "N7", "which_is": "surface N bonded to H and Si, and to Hf of the species", "atoms_like_it_with_itself": 1, "bond_lengths_ang": {"H": [1.02], "Si": [1.71], "species Hf": [2.08]}, "hydrogen_bonds": ["accepted from N, 2.37 Å from the H", "donated to N, 2.09 Å from the H"], "height_over_the_clean_face's_outermost_heavy_atom_ang": 0.1, "binding_energy_eV": {"r²SCAN": 400.34, "HSE06": 400.36, "PBEsol": 400.46}, "shifts": [{"from": "the substrate's own line", "eV": {"r²SCAN": -0.08, "HSE06": -0.08, "PBEsol": -0.09}, "initial-state_part_in_r²SCAN_eV": -0.06, "final-state_part_in_r²SCAN_eV": -0.02}], "in_r²SCAN": {"bader_charge_without_and_with_the_hole_e": [-1.81, -1.49], "correction_for_the_hole's_images_already_included_eV": 2.25}}], "agreement_of_the_functionals": {"shifts_whose_sign_they_agree_on": 9, "shifts_whose_sign_they_disagree_on": 0, "other_shifts_within_0.1_eV_of_zero_in_one_or_more": 1, "their_mean_span": "0.05 eV, or 3% of the shifts' mean size"}, "clean_face's_top_atoms'_binding_energies_in_r²SCAN_eV": ["N bonded to 2 H and Si, 0.0 Å deep: 402.16", "N bonded to H and 2 Si, 1.5 Å deep: 400.95", "N bonded to 3 Si, 1.2 Å deep: 400.59", "N bonded to 3 Si, 2.9 Å deep: 400.64"], "structure": {"about": "In Å, with z along the outward normal. The atoms with lines are numbered, and the rest of the species and the slab's nearest atoms follow.", "cell_ang": [[13.158, 0.0, 0.0], [-6.579, 11.395, 0.0], [0.0, 0.0, 24.0]], "atoms": ["Hf1 0.00 0.00 0.00", "N2 2.15 0.72 -0.18", "C3 -0.82 -1.40 1.89", "N4 -1.59 1.25 0.46", "N5 1.23 1.57 0.52", "C6 -1.57 2.49 1.22", "N7 -0.30 -0.49 -2.00", "C -0.99 -2.20 0.73", "C 0.29 -2.54 0.24", "C 1.25 -1.97 1.09", "C 0.57 -1.25 2.11", "H -1.94 -2.48 0.29", "H 0.51 -3.11 -0.65", "H 2.32 -2.05 0.97", "H 1.02 -0.70 2.91", "H -1.61 -0.97 2.49", "C -2.93 0.71 0.44", "H -1.79 2.32 2.29", "H -0.61 2.98 1.13", "H -2.34 3.19 0.85", "H -2.94 -0.28 -0.02", "H -3.62 1.34 -0.13", "H -3.35 0.60 1.46", "H 1.68 2.19 1.18", "H 2.87 0.29 0.40", "H 2.55 1.20 -0.99", "H -0.45 -1.48 -2.15", "Si -0.74 0.33 -3.45", "H 3.77 0.13 -2.05", "H 1.51 2.97 -1.25", "H -3.53 -0.52 -2.01", "N 2.07 3.02 -2.09", "H -1.74 2.67 -1.28", "H 0.71 -3.05 -2.91", "H 1.73 -4.99 -1.23", "H 1.84 -0.07 -2.90", "H -4.90 -1.08 -1.23", "H 3.00 3.41 -1.98", "N 2.09 -4.58 -2.08", "H -1.62 -4.59 -1.23", "N -4.51 -0.76 -2.10", "N 2.29 0.57 -3.57", "H -2.79 -3.65 -1.97", "N -0.08 1.92 -3.34", "H -2.76 3.91 -1.84", "Si 1.62 2.15 -3.50", "N -2.43 0.54 -3.57", "H 4.98 -0.70 -1.23", "N 4.46 -0.61 -2.10", "H -2.78 1.22 -2.90"]}, "run_times": ["the ground state of a slab in VASP, in PBEsol and then r²SCAN and then HSE06, with its answer to a field (183 atoms): 3,401 s on 16 vCPUs (AMD EPYC).", "a core hole of a slab in VASP, in PBEsol and then r²SCAN and then HSE06, 7 runs (183 atoms): 1,080 to 1,811 s each on 16 vCPUs (AMD EPYC, Intel Xeon)."]}